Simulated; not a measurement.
{"formula": "BiSbTe3", "space_group": "P2/m", "property": "a dopant's or impurity's charge states, levels and formation energy", "of": {"defect": "La on Sb's site"}, "series": ["Guests on Sb's site in BiSbTe3 (P2/m)", "La on Sb's site in different crystals"], "results": {"r²SCAN+rVV10": {"method": {"name": "r²SCAN+rVV10 supercell at one k-point, searched from several starting structures in PBEsol, corrected for its size, and set against HSE06's band edges, with the energies of the states that are stable or nearly so from a larger supercell of 100 atoms at four k-points", "program": "VASP 6.6.1 for the supercells and the alignment of the band edges, and our DFT code for the host's permittivities, gap in HSE06 and competing phases, with our own scripts for the search, the relaxations and the size correction", "known_error": "As it's run here, against 16 measured levels of s and p elements on a site (12 in Si or Ge), this method was 0.09 eV off on average, or 7% of the gap (34% at worst), where guessing mid-gap is 31% off. That passed our mark. It gave no value for 2 more. For impurities of all sorts it missed our pass mark in Ge, since it lacked over a fifth of the levels and it often mistook the change from one guest to another: 29 levels were 24% of the gap off on average, and mostly too high. The tests of the method as it's run here weren't blind: the calculation, and our rules for which values count, were refined after results on those cases had been seen, though nothing was fitted to them. Formation energies were checked only for 8 interstitial 3d metals in Si, and were 0.43 eV (16%) from measured ones on average, and mostly too low.", "formation_energies": "They are VASP's, all lowered by 0.01 eV, which is our DFT code's difference from it on single points at a charge of 0, each with its own elements. That is because VASP's PAW files here are lighter."}, "values": {"host_band_gap_in_HSE06_eV": 0.6, "stable_charges": [0], "transition_levels": [], "formation_energy_with_fermi_level_at_valence_band_top_eV": {"0": 0.71}, "formation_energy_with_fermi_level_in_mid_gap_eV": 0.71, "growth_for_these_energies": {"favours_the_defect": "most", "chemical_potentials_from_elements_at_0_K_eV": {"La": -4.46, "Sb": 0.0}, "in_equilibrium_with": ["elemental Sb", "solid Sb₂Te₃ from the Materials Project", "solid LaTe₂ from the Materials Project"]}}, "bader_charges": {"method": "Bader's partition of r²SCAN+rVV10's density in our DFT code, on VASP's structures and spins, in units of e. They are usually much smaller than formal charges.", "by_the_cell's_charge": {"0": {"guest": 1.69, "atom_that_it_replaces": 0.6, "nearest_neighbours": [{"element": "Te", "count": 6, "mean_charge": -0.67, "in_the_perfect_crystal": -0.48}]}}}, "second_code": {"method": "Our DFT code repeated the stable states in r²SCAN+rVV10 as single points on VASP's structures and spins, with its own PAW files and its own energies of the elements. It then searched each for a lower electronic state, with the spin free and the atoms held. The structures, the band edges, any change in a larger supercell and any hydrogen-like estimate are taken from the first calculation, so those aren't checked.", "formation_energy_from_the_elements_in_mid_gap": {"VASP_eV": -3.74, "dft_eV": -3.75, "difference_as_percent": -0.3}, "search_by_charge": {"0": "It found no state more than 0.05 eV lower."}}}, "HSE06": {"method": {"name": "HSE06 supercell at one k-point, with the atoms relaxed from where r²SCAN+rVV10 left them after a search in PBEsol, and corrected for its size, with r²SCAN+rVV10's changes of energy in a larger supercell of 100 atoms at four k-points", "program": "Our DFT code, after the semilocal runs in VASP 6.6.1, with our own scripts for the search, the relaxations and the size correction", "known_error": "As it's run here, against 18 measured levels of s and p elements on a site (13 in Si or Ge), this method was 0.08 eV off on average, or 9% of the gap (36% at worst), and mostly too high, where guessing mid-gap is 32% off. That passed our mark. For impurities of all sorts it missed our pass mark in Ge, since it lacked over a fifth of the levels and it often mistook the change from one guest to another: 30 levels were 24% of the gap off on average, and mostly too high. The tests of the method as it's run here weren't blind: the calculation, and our rules for which values count, were refined after results on those cases had been seen, though nothing was fitted to them."}, "values": {"host_band_gap_eV": 0.63, "stable_charges": [0], "transition_levels": []}}, "DD-RSH-CAM": {"method": {"name": "DD-RSH-CAM supercell at one k-point, with the atoms relaxed from where r²SCAN+rVV10 left them after a search in PBEsol, and corrected for its size, with r²SCAN+rVV10's changes of energy in a larger supercell of 100 atoms at four k-points", "program": "Our DFT code, after the semilocal runs in VASP 6.6.1, with our own scripts for the search, the relaxations and the size correction", "known_error": "As it's run here, against 16 measured levels of s and p elements on a site (13 in Si or Ge), this method was 0.10 eV off on average, or 10% of the gap (42% at worst), and mostly too high, where guessing mid-gap is 31% off. That passed our mark. It gave no value for 2 more. For impurities of all sorts it missed our pass mark in Ge, since it lacked over a fifth of the levels and it often mistook the change from one guest to another: 30 levels were 23% of the gap off on average, and mostly too high. The tests of the method as it's run here weren't blind: the calculation, and our rules for which values count, were refined after results on those cases had been seen, though nothing was fitted to them."}, "values": {"host_band_gap_eV": 0.47, "stable_charges": [0], "transition_levels": []}}}, "agreement": "The functionals r²SCAN+rVV10, HSE06 and DD-RSH-CAM agree that this defect stays neutral, with no donor or acceptor level. These results aren't independent: the hybrids start from r²SCAN+rVV10's structures and spins, or from each other's, and try no other charge, and r²SCAN+rVV10 takes HSE06's band edges.", "formation_energy_from_the_elements_in_mid_gap": {"about": "The guest comes from its element at 0 K, and any atom that it replaces returns to its own, so no compound limits their chemical potentials. The Fermi level is in the middle of HSE06's gap, and each method has its own lowest charge there. The elements have r²SCAN's structures and magnetic orders in each method, but for weak moments and moves worth under 0.05 eV, and any change that r²SCAN found in a larger supercell is added in each. Unless it's noted otherwise, the r²SCAN and rev-vdW-DF2 values are VASP's, shifted by our DFT code's difference from it on single points in r²SCAN. The HSE06 value comes from the same code and supercells as its levels, with no dispersion forces. The rev-vdW-DF2 value comes from single points in VASP on r²SCAN's structures and spins, at each charge within 0.5 eV of the lowest in r²SCAN. HSE06's and rev-vdW-DF2's formation energies haven't been checked against measurements. HSE06's value rests on elemental La, and a hybrid is poorly suited to a metal with partly filled d bands.", "r²SCAN+rVV10": {"program": "VASP, shifted towards our DFT code", "charge": 0, "energy_eV": -3.75}, "HSE06": {"program": "our DFT code", "charge": 0, "energy_eV": -3.82, "by_charge_with_fermi_level_at_valence_band_top_eV": {"0": -3.82}}, "rev-vdW-DF2": {"program": "VASP, shifted towards our DFT code", "charge": 0, "energy_eV": -3.13}, "agreement": {"on_the_sign": "they agree", "spread_eV": 0.69, "spread_as_percent_of_the_mean_size": 19}}, "explaining_quantities": {"about": "These are for the first supercell, and the charges that came out stable, except those whose energy is only an estimate. Each functional relaxes from the last one's structure, and stops once it's predicted to gain under 8 meV more (16 in r²SCAN, after its first step), so distances may be a few hundredths of an Å off its own minimum, or still the last one's. One k-point can split bonds that should be equal, by as much as 6% for a soft centre in a narrow gap, and so a splitting of that size doesn't show a real distortion. A guest's move off its site may be false too. Orbitals are Kohn–Sham ones at the supercell's one k-point, which misses the band edges, and count from that functional's own valence-band top with no correction for the cell's charge, so they aren't transition levels. The nearest atoms needn't all be bonded.", "host_band_edges_on_r²SCAN+rVV10's_structure_with_the_mean_potentials_aligned": {"r²SCAN+rVV10": {"valence_band_top_eV": 0.0, "conduction_band_bottom_eV": 0.44}, "HSE06": {"valence_band_top_eV": -0.16, "conduction_band_bottom_eV": 0.44}}, "host_static_permittivity_in_r²SCAN_principal_values": [27.1, 157.0, 159.9], "r²SCAN+rVV10": {"moments_and_shares": "within VASP's atomic spheres", "nearest_atoms_of_the_replaced_atom_Å": {"Te": [2.98, 3.01, 3.02, 3.19, 3.2, 3.22]}, "by_charge": {"0": {"no_atom_moved_in_this_functional": true, "nearest_atoms_Å": {"Te": [3.18, 3.18, 3.2, 3.22, 3.22, 3.23]}, "guest_off_its_site_Å": 0.04, "largest_move_of_a_host_atom_Å": 0.2, "the_cell's_moment_μB": 0, "highest_filled_orbital": {"eV": -0.24, "percent_on_the_guest": 1}, "lowest_empty_orbital": {"eV": 0.71, "percent_on_the_guest": 1}}}}, "HSE06": {"moments_and_shares": "Hirshfeld's and Voronoi's, in our DFT code", "nearest_atoms_of_the_replaced_atom_Å": {"Te": [2.96, 2.99, 3.0, 3.18, 3.2, 3.21]}, "by_charge": {"0": {"nearest_atoms_Å": {"Te": [3.2, 3.2, 3.2, 3.21, 3.21, 3.22]}, "guest_off_its_site_Å": 0.04, "largest_move_of_a_host_atom_Å": 0.24, "the_cell's_moment_μB": 0, "highest_filled_orbital": {"eV": -0.22, "percent_on_the_guest": 1}, "lowest_empty_orbital": {"eV": 0.98, "percent_on_the_guest": 0}}}}, "DD-RSH-CAM": {"moments_and_shares": "Hirshfeld's and Voronoi's, in our DFT code", "nearest_atoms_of_the_replaced_atom_Å": {"Te": [2.97, 3.0, 3.01, 3.19, 3.2, 3.22]}, "by_charge": {"0": {"nearest_atoms_Å": {"Te": [3.2, 3.2, 3.21, 3.21, 3.22, 3.23]}, "guest_off_its_site_Å": 0.04, "largest_move_of_a_host_atom_Å": 0.23, "the_cell's_moment_μB": 0, "highest_filled_orbital": {"eV": -0.25, "percent_on_the_guest": 2}, "lowest_empty_orbital": {"eV": 0.8, "percent_on_the_guest": 0}}}}}, "structure": {"host": {"relaxed_in": "r²SCAN+rVV10", "relaxed_by": "our DFT code", "cell": {"a": 7.526, "b": 4.339, "c": 10.692, "beta": 103.61}, "sites": [["Bi", "2m", 0.3967, 0, 0.1951], ["Sb", "2n", 0.1013, 0.5, 0.8084], ["Te", "1a", 0, 0, 0], ["Te", "1e", 0.5, 0.5, 0], ["Te", "2m", 0.2064, 0, 0.646], ["Te", "2n", 0.2771, 0.5, 0.3604]], "starting_structure": "an ordered model of a disordered alloy, made by putting other elements into a structure from the Materials Project or the Crystallography Open Database and relaxing it with the learned potential PET-OMat"}, "defect_in_r²SCAN+rVV10": {"supercell_vectors_Å": [[-7.526, 8.678, 0.004], [5.016, 4.339, 10.388], [2.51, 8.678, -10.393]], "the_16_nearest_atoms_from_the_guest_by_charge_Å": {"0": [["Te", 1.18, -2.31, -1.83], ["Te", 1.23, 2.35, -1.76], ["Te", -2.62, -0.02, -1.84], ["Te", -1.25, 2.2, 1.98], ["Te", -1.3, -2.18, 1.97], ["Te", 2.56, 0.03, 1.98], ["Bi", 3.74, -2.2, -0.12], ["Sb", -0.02, -4.35, -0.07], ["Bi", 3.76, 2.19, -0.09], ["Bi", -3.78, 2.15, -0.08], ["Sb", 0.01, 4.37, -0.02], ["Bi", -3.79, -2.18, -0.09], ["Sb", -2.51, 0.01, 3.98], ["Bi", 1.24, -2.15, 4.01], ["Bi", 1.23, 2.2, 4.03], ["Te", 2.46, 0.02, -4.66]]}}}, "notes": {"on all the methods": ["Charges from +2 to −2 were calculated, in a supercell of 50 atoms whose images lie 11.5 Å apart. There, at one mean-value k-point, away from Γ, VASP relaxed 37 defect structures with PBEsol, and then, with r²SCAN+rVV10, the best at each charge that the defect held. A relaxation stops, often at its first step in the second functional, once it is predicted to gain under 4 meV more in the first or 8 meV in the second (16 after its first step), and that gain is counted. One that runs out of steps may have up to 50 meV left. The size correction (after Kumagai and Oba) uses a static permittivity of 27 to 160 by axis. Across a direct gap of only 0.47 eV that permittivity may be too large, and so the correction too small. It may also be unconverged. Of the structures in PBEsol, 4 began from random distortions, at a charge of 0. Where PBEsol left other forms near the best there, the lowest few were relaxed in r²SCAN+rVV10 too. That stage found no clearly lower state that is counted.", "An electron that might trap itself beside it wasn't sought.", "Only the nearest neighbours are listed, so longer bonds may be left out.", "Every value leaves out spin–orbit coupling, which in r²SCAN+rVV10 narrows the host's gap by 0.35 eV (78%).", "The host was relaxed with its symmetry kept. On a coarser k-mesh that both codes took, VASP's gap with the supercell's PAW files differs from our DFT code's in HSE06 by −0.069 eV (−11.4%), and in DD-RSH-CAM by −0.055 eV (−11.9%). The conduction-band bottom is set by our DFT code's gap, so depths below it from VASP's cells would change by as much against VASP's own.", "DD-RSH-CAM's share of exact exchange comes from the electronic permittivity in r²SCAN, and wasn't made self-consistent. Fitted to the screening in the random-phase approximation on r²SCAN's bands, its inverse range is 1.17 Å⁻¹.", "Spin–orbit coupling closes the host's gap in r²SCAN, or nearly does, and may invert its bands, so that gap's change may understate how far the edges move.", "The search can still miss a lower structure. In 91 settled defects of a random sample, twelve further random starting structures at each charge that they held lowered the least energy at some Fermi level by over 0.1 eV in 11, in r²SCAN's first supercell. The median of those falls was 0.4 eV (17% of the gap), and the largest 1.9 eV. Counting unstable charges too, 27 of 424 states fell by over 0.1 eV. This record's values include no such further random structures.", "To scale any error here, 0.1 eV is 17% of this crystal's gap in HSE06. The tests and other runs of ours that the methods' notes cite mostly used earlier builds of the programs."], "on r²SCAN+rVV10": ["Aligned by the mean electrostatic potential, HSE06's valence-band top lies 0.16 eV below r²SCAN+rVV10's, and its conduction-band bottom 0.01 eV above r²SCAN+rVV10's, whose gap is 0.44 eV with the supercell's settings. Unless it is said below, a deep level stays put while those edges move, so its depth changes by that edge's shift.", "With r²SCAN+rVV10, VASP also relaxed the states that are stable or nearly so in a larger supercell, of 100 atoms whose images lie 15.1 Å apart, and corrected them likewise. That changed their energies by +0.08 eV at 0. In that cell they and the perfect crystal were last relaxed with four k-points in place of one, which by itself changed their energies by up to 0.02 eV. The results include those changes, while the structures are the first cell's. Any other charge takes the change of the nearest one that was repeated. Counting from the valence-band top, the first cell alone gave no level in the gap.", "The defect is neutral at every Fermi level, with no level in the gap.", "At a charge of 0, it has 6 Te at 3.18 to 3.23 Å, where Sb had 6 Te at 2.99 to 3.21 Å.", "These energies put the crystal 2 meV per atom above its competing phases of other formulas, which is within the functional's error, so it is taken as level with them, which narrows the chemical potentials' range or fixes them.", "Where La has a partly filled d or f shell, its levels are less sure, since r²SCAN misplaces such a shell.", "With the Fermi level at the valence-band top, the formation energy is 2.31 eV at a charge of +2. By these runs that charge is never stable, and in a larger cell the defect may not keep it.", "The chemical potentials rest on energies at 0 K in r²SCAN+rVV10, by our DFT code, of the elements, the host and any competing phases, each relaxed within its symmetry and searched for lower magnetic states in small cells. Those phases were picked from lists of known and predicted crystals by earlier calculations and learned potentials' estimates, so one may have been missed. Unmeasured cells that seem to be only the host with a little of the guest weren't counted."], "on HSE06": ["Our DFT code then relaxed the perfect cell and two of the defect's structures in HSE06, on the same lattice but without dispersion forces. The perfect cell's atoms moved by up to 0.05 Å, which gained 0.05 eV, and the defect's structures were given the same moves beforehand. The valence-band top and the gap of 0.63 eV are HSE06's by our DFT code for the crystal's own cell, whose atoms were relaxed likewise, but on a k-mesh and with its symmetry kept. That widened the gap by 0.03 eV.", "At each structure's end our DFT code searched for a lower electronic state, with the net spin free. The atoms were held in that search, so it can miss a state that is lower only once they have moved. For the states that count it found none more than 0.03 eV lower.", "With r²SCAN+rVV10, VASP also relaxed the states that are stable or nearly so in a larger supercell, of 100 atoms whose images lie 15.1 Å apart, and corrected them likewise. That changed their energies by +0.08 eV at 0. In that cell they and the perfect crystal were last relaxed with four k-points in place of one, which by itself changed their energies by up to 0.02 eV. HSE06 wasn't run in that cell, and its energies at those charges are given the same changes. Any other charge takes the change of the nearest one that was repeated.", "The defect is neutral at every Fermi level, with no level found in the gap. No positive state was found to be stable in the gap (though the crossing (+2/0) lies only 0.50 eV inside the valence band). No negative state was found to be stable in the gap.", "Counting from the valence-band top, the study from r²SCAN+rVV10's energies, in HSE06's gap of 0.60 eV on r²SCAN's structure, has no level in the gap.", "At a charge of 0, it has 6 Te at 3.21 Å, where Sb had 6 Te at 2.96 to 3.20 Å.", "The defect's own relaxation in HSE06 gained 0.32 eV at +2 and 0.02 eV at 0.", "Where La has a partly filled d or f shell, its levels are less sure, since its starting structures and spins come from semilocal functionals, and a hybrid too can misplace such a shell."], "on DD-RSH-CAM": ["Our DFT code then relaxed the perfect cell and two of the defect's structures in DD-RSH-CAM, on the same lattice but without dispersion forces. The perfect cell's atoms moved by up to 0.02 Å, which gained 0.00 eV, and the defect's structures were given the same moves beforehand. The valence-band top and the gap of 0.47 eV are DD-RSH-CAM's by our DFT code for the crystal's own cell, whose atoms were relaxed likewise, but on a k-mesh and with its symmetry kept. That widened the gap by 0.01 eV. DD-RSH-CAM's share of exact exchange falls from 100% at short range to 3% at long range, which is the inverse of the crystal's electronic permittivity, and is half way between at 0.4 Å.", "At each structure's end our DFT code searched for a lower electronic state, with the net spin free. The atoms were held in that search, so it can miss a state that is lower only once they have moved. For the states that count it found none more than 0.03 eV lower.", "With r²SCAN+rVV10, VASP also relaxed the states that are stable or nearly so in a larger supercell, of 100 atoms whose images lie 15.1 Å apart, and corrected them likewise. That changed their energies by +0.08 eV at 0. In that cell they and the perfect crystal were last relaxed with four k-points in place of one, which by itself changed their energies by up to 0.02 eV. DD-RSH-CAM wasn't run in that cell, and its energies at those charges are given the same changes. Any other charge takes the change of the nearest one that was repeated.", "The defect is neutral at every Fermi level, with no level found in the gap. No positive state was found to be stable in the gap. No negative state was found to be stable in the gap.", "Counting from the valence-band top, the study from r²SCAN+rVV10's energies, in HSE06's gap of 0.6 eV, has no level in the gap.", "At a charge of 0, it has 6 Te at 3.20 to 3.23 Å, where Sb had 6 Te at 2.98 to 3.21 Å.", "The defect's own relaxation in DD-RSH-CAM gained 0.02 eV at +2 and 0.01 eV at 0.", "Where La has a partly filled d or f shell, its levels are less sure, since its starting structures and spins come from semilocal functionals, and a hybrid too can misplace such a shell."]}, "run_times": ["HSE06 single point, with a search for lower states, in our DFT code (50 atoms): 13 s on one H100.", "HSE06 relaxation, with a search for lower states, in our DFT code, 3 runs (50 atoms): 161 to 1,632 s each on 8 vCPUs (AMD EPYC, Intel Xeon).", "HSE06 band edges of the host in our DFT code (10 atoms): 12 s on 16 vCPUs (AMD EPYC).", "HSE06 relaxation of the host's own cell in our DFT code (10 atoms): 47 s on 8 vCPUs (AMD EPYC).", "HSE06 band edges of the host in our DFT code (10 atoms): 24 s on 8 vCPUs (AMD EPYC).", "DD-RSH-CAM single point, with a search for lower states, in our DFT code (50 atoms): 219 s on 8 vCPUs (AMD EPYC).", "DD-RSH-CAM relaxation, with a search for lower states, in our DFT code, 3 runs (50 atoms): 155 to 866 s each on 8 vCPUs (AMD EPYC, Intel Xeon).", "DD-RSH-CAM band edges of the host in our DFT code (10 atoms): 14 s on 16 vCPUs (AMD EPYC).", "DD-RSH-CAM relaxation of the host's own cell in our DFT code (10 atoms): 58 s on 8 vCPUs (AMD EPYC).", "DD-RSH-CAM band edges of the host in our DFT code (10 atoms): 74 s on 8 vCPUs (Intel Xeon).", "HSE06 single point of a reference in our DFT code, 2 runs (2 to 4 atoms): 18 to 62 s each on 8 vCPUs (AMD EPYC).", "r²SCAN+rVV10 single point, with a search for lower states, in our DFT code, 2 runs (50 atoms): 138 to 141 s each on 8 vCPUs (Intel Xeon).", "r²SCAN+rVV10 single point of a reference in our DFT code, 2 runs (2 to 4 atoms): 6 to 11 s each on 8 vCPUs (Intel Xeon)."]}